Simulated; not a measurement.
{"formula": "BaNb2O6", "space_group": "Pmma", "property": "quasiparticle band gap", "method": {"name": "G₀W₀ from r²SCAN, without phonons or spin–orbit coupling, but for the values that name the coupling", "program": "dft", "known_error": "In our tests on 47 oxides of early transition metals, G₀W₀ from r²SCAN was nearly always too wide: by 0.3 eV on average against ten band gaps, and by 1.2 against 37 edges of absorption. With Ti, V or Cr that is probably partly because our basis is incomplete."}, "notes": ["For the gap with spin–orbit coupling, each band edge is moved as the coupling moves it in r²SCAN.", "Excitons absorb light below this gap: by some tens of meV in a covalent semiconductor, by up to several tenths of an eV in an oxide, and by 1 to 4 eV where molecular ions or separate groups, such as NO₂⁻ or VO₄³⁻, hold them.", "The DFT code gives the quasiparticle levels, and our own scripts extrapolate them in plane waves and k-points and interpolate them onto a denser mesh of k-points.", "Coordinates of k are in the reciprocal axes of the conventional cell.", "The remaining notes are on the crystal's structure and ground state.", "A real form can lie above another if it is made at high pressure or temperature. DFT can also misrank two forms, as r²SCAN puts rutile above anatase, and hcp Co above bcc."], "structure": {"cell": {"a": 10.503, "b": 3.924, "c": 6.163}, "sites": [["Ba", "2e", 0.25, 0, 0.1831], ["Nb", "4j", 0.0774, 0.5, 0.7147], ["O", "2b", 0, 0.5, 0], ["O", "2f", 0.25, 0.5, 0.8437], ["O", "4i", 0.0845, 0, 0.7205], ["O", "4j", 0.1077, 0.5, 0.3969]], "relaxed_in": "r²SCAN", "starting_structure": "a calculated one from the Materials Project"}, "values": {"band_gap_eV": 3.42, "gap_type": "indirect", "valence_top_at": "zone-boundary point k = (0, 0.5, 0)", "conduction_bottom_at": "zone-boundary point k = (0.5, 0, 0.5)", "least_direct_gap_eV": 4.04, "least_direct_gap_at": "zone-boundary point k = (0, 0, 0.5)", "numerical_error_eV": 0.08, "quasiparticle_weight_at_valence_top": 0.73, "quasiparticle_weight_at_conduction_bottom": 0.79, "gap_between_the_same_states_in_r²SCAN_eV": 2.35, "gap_between_the_same_states_with_bare_exchange_eV": 12.6, "band_gap_with_spin_orbit_eV": 3.42, "conduction_bottom_with_spin_orbit_at": "zone-boundary point k = (0, 0, 0.5)", "least_direct_gap_with_spin_orbit_eV": 4.04}, "measured": ["Measured on BaNb2O6 (C2221): band gap 3.77 eV (powder, diffuse reflectance).", "Measured on BaNb2O6 (C2221): band gap 3.84 eV (powder, diffuse reflectance)."], "ground_state": {"method": "r²SCAN", "program": "dft", "energy_above_hull_meV_per_atom": 36, "band_gap_eV": 2.34, "magnetic_order": "none"}, "notes_on_the_results": {"notes": ["On 32 k-points, with the screening and the empty bands cut off at 100 eV, G₀W₀'s gap is an unconverged 3.15 eV. Extrapolating the mesh, from 8 and 32 points, changes that by 0.00 eV. Extrapolating the basis, by runs with harder PAW files and cutoffs of up to 260 eV on a coarser mesh, and by a remainder that is fitted to higher cutoffs in small cells, changes it by +0.27 eV. The numerical error is about ±0.08 eV, mostly from the basis.", "Spin–orbit coupling changes r²SCAN's gap by under 0.02 eV.", "The remaining notes are on the crystal's structure and ground state.", "The crystal lies 36 meV per atom above another structure of this formula, a measured one (COD 1534920) in space group P2_1/c."]}, "run_times": {"this_property": ["G₀W₀@r²SCAN quasiparticle energies with their ground state, 4 runs (18 atoms): from 27 s (4 k-points, 649 bands, 100 eV screening cutoff) to 96 s (4 k-points, 1,295 bands, 165 eV screening cutoff) on 4 vCPUs (Intel Xeon), summing to 3.5 min.", "G₀W₀@r²SCAN quasiparticle energies with their ground state, 2 runs (18 atoms): 44 s (32 k-points, 649 bands, 100 eV screening cutoff) and 1.9 min (4 k-points, 2,490 bands, 260 eV screening cutoff) on 16 vCPUs (AMD EPYC).", "r²SCAN single point with band energies, 2 runs (18 atoms, 40 k-points): 5 s (bands at 2 k-points) and 7 s (bands at 7 k-points) on 4 vCPUs.", "r²SCAN+SOC single point with band energies (18 atoms, 40 k-points, with a search for the band edges over many further k-points): 10 s on 16 vCPUs (AMD EPYC).", "Together these used 59 vCPU-minutes."]}}